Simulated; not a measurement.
{"formula": "Ba3SrMg4F16", "space_group": "Cm", "property": "spin–orbit splittings at the band edges", "method": {"name": "r²SCAN with spin–orbit coupling", "program": "dft", "known_error": "In our tests on 11 semiconductors with no atom heavier than tellurium, r²SCAN's split-off energies were typically 5% under the measured ones (in Carrier and Wei, arXiv:cond-mat/0403409), while its gaps are usually too narrow, and its spin splittings have had only one test against measurement (Sakano et al., arXiv:1205.3005)."}, "notes": ["The bands, and so the gap, were made self-consistent with spin–orbit coupling, with no atom moved.", "Coordinates of k are in the reciprocal axes of the conventional cell.", "The remaining notes are on the crystal's structure and ground state.", "The gap of a halide in r²SCAN is typically 25 to 35% too narrow, by our tests."], "values": {"r²SCAN_gap_without_the_coupling_eV": 7.8, "r²SCAN_gap_with_the_coupling_eV": 7.8, "valence_top_at": "near k = (0.08, 0.47, 0)", "conduction_bottom_at": "Γ", "valence_spin_splitting_meV": 2, "conduction_spin_splitting_meV": 0, "conduction_spin_splitting_coefficient_α_eV_Å": "under 0.05"}, "structure": {"cell": {"a": 18.437, "b": 4.078, "c": 11.54, "beta": 128.23}, "sites": [["Ba", "2a", 0, 0, 0], ["Ba", "2a", 0.0045, 0, 0.5017], ["Ba", "2a", 0.2978, 0, 0.0508], ["Sr", "2a", 0.3107, 0, 0.5657], ["Mg", "2a", 0.5651, 0, 0.7959], ["Mg", "2a", 0.5645, 0, 0.2948], ["Mg", "2a", 0.7357, 0, 0.2246], ["Mg", "2a", 0.7368, 0, 0.7118], ["F", "2a", 0.0662, 0, 0.2939], ["F", "2a", 0.0724, 0, 0.7984], ["F", "2a", 0.2303, 0, 0.212], ["F", "2a", 0.2334, 0, 0.6995], ["F", "2a", 0.4524, 0, 0.5863], ["F", "2a", 0.4513, 0, 0.0855], ["F", "2a", 0.4791, 0, 0.8396], ["F", "2a", 0.482, 0, 0.3459], ["F", "2a", 0.6193, 0, 0.1908], ["F", "2a", 0.6258, 0, 0.6991], ["F", "2a", 0.6745, 0, 0.0031], ["F", "2a", 0.676, 0, 0.4977], ["F", "2a", 0.8095, 0, 0.4383], ["F", "2a", 0.8153, 0, 0.9257], ["F", "2a", 0.846, 0, 0.2355], ["F", "2a", 0.8474, 0, 0.7217]], "relaxed_in": "r²SCAN", "starting_structure": "a calculated one from the Materials Project"}, "ground_state": {"method": "r²SCAN", "program": "dft", "energy_above_hull_meV_per_atom": 14, "magnetic_order": "none"}, "notes_on_the_results": {"notes": ["Without the coupling, neither edge is a threefold level that lies clear of the other bands, so no split-off energy is given.", "Spins at the valence edge: the band's two branches lie 1.8 meV apart. The edge lies 0.186 Å⁻¹ from the zone-boundary point k = (0.5, 0.5, 0), where time reversal makes them meet, and 4.7 meV higher than the band there. That is more than the splitting, so the edge has been moved by something else, and no linear coefficient describes it.", "Spins at the conduction edge: the band's two branches lie within 1 meV of each other. Near Γ they have no splitting that is linear in k, or one with a coefficient under 0.05 eV Å. The fit gives about 0.010, which is too small to be resolved here."]}, "run_times": {"this_property": ["r²SCAN+SOC single point with band energies (24 atoms, 24 k-points, with a search for the band edges over many further k-points): 1.8 min on 16 vCPUs (AMD EPYC)."]}}